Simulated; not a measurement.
{"formula": "PbHgF4", "space_group": "I4/mcm", "property": "band gap", "method": {"name": "HSE06, without phonons or spin–orbit coupling, but for the values that name the coupling", "program": "dft", "known_error": "In our tests on 150 semiconductors to which it gave 1 to 4 eV, HSE06 missed the measured gap by 0.3 eV on average, and was up to about 1 eV too narrow in ionic ones."}, "notes": ["The change that spin–orbit coupling makes to the gap is from HSE06 made self-consistent with it.", "In our tests on five halides of Tl or Pb, HSE06's gap with the coupling was 0.4 to 1.0 eV narrower than the measured one.", "Coordinates of k are in the reciprocal axes of the conventional cell."], "values": {"band_gap_eV": 3.39, "gap_type": "direct", "valence_top_at": "zone-boundary point k = (0, 0, 1)", "conduction_bottom_at": "zone-boundary point k = (0, 0, 1)", "least_direct_gap_eV": 3.39, "band_gap_with_spin_orbit_eV": 3.31, "least_direct_gap_with_spin_orbit_eV": 3.31}, "structure": {"cell": {"a": 5.745, "c": 11.531}, "sites": [["Pb", "4a", 0, 0, 0.25], ["Hg", "4d", 0, 0.5, 0], ["F", "16l", 0.2264, 0.7264, 0.1202]], "relaxed_in": "r²SCAN", "starting_structure": "a calculated one, made by putting other elements into a structure from the Materials Project or the Crystallography Open Database and relaxing it with the learned potential PET-OMat"}, "ground_state": {"method": "r²SCAN", "program": "dft", "energy_above_hull_meV_per_atom": 2, "band_gap_eV": 2.39, "band_gap_with_spin_orbit_eV": 2.33, "magnetic_order": "none"}, "notes_on_the_results": {"notes": ["The valence bands are as high at the zone-boundary point k = (0.5, 0.5, 0), to within 0.01 eV."]}, "run_times": {"this_property": ["HSE06 single point with band energies (12 atoms, 75 k-points, bands at 5 k-points): 20 s on 16 vCPUs (Intel Xeon).", "HSE06 single point (12 atoms, 16 k-points): 6 s on 16 vCPUs (Intel Xeon).", "HSE06+SOC single point (12 atoms, 16 k-points): 36 s on 16 vCPUs (Intel Xeon).", "Together these used 17 vCPU-minutes."]}}